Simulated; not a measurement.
{"material": "amorphous SiO₂/largely crystalline HfO₂ with an oxide layer of 50% La and 50% Na, at 10.9×10¹⁴ cations/cm²", "family": "thinner and thicker dipole layers between amorphous silica and largely crystalline hafnia", "design": {"dopant": "Na", "codopant": "La", "share": 50, "cations": 12}, "added_cations_1e14_per_cm2": {"La": 5.44, "Na": 5.44}, "method": "Learned potentials made this structure. NEP89 quenched the two films, and PET-MAD relaxed them, and then, with every mass set to 25 u, melted the middle of the stack at 5000 K, held it at 3200 K for 4.5 ps, cooled it to 1400 K in 9 ps and then to 100 K, and relaxed it. r²SCAN at 500 eV (PAW, Γ point, dipole correction) then relaxed it for up to 12 steps, towards 0.12 eV/Å. Atoms tagged 0 stayed where the potentials put them, and those tagged 2 moved as one body. The undoped stacks' and crystalline oxides' values were calculated beforehand in the DFT code, with the same PAW files. A threshold shift is the vacuum step of a blank, which is the same stack with a layer of HfO₂, less this stack's. The blank's layer has as many cations as this one. What HSE06 adds to the blank is taken from a blank with eight. No cell was tested for whether bonds still join the silica to the hafnia.", "check_against_measurements": "At this dose the method failed its check. With La, Al and Y, mean shifts from the blank were 0.37 V off, where predicting no shift gives 0.29, though the three came out in the measured order. From the stack with no layer, which wasn't the check's zero, they were 0.20 V off. The measured values were interpolated or scaled from other doses, and the other elements and quantities are unchecked at this one. Measured with La alone, in other stacks: −55 mV for each 10¹⁴/cm² (Suarez-Segovia et al., IEEE Electron Device Letters), and −0.35 V from a cap of unknown dose (Sato et al., VLSI Symposium 2008). No measured shift was compared for Na.", "limits": "There is no silicon channel, gate metal or fixed charge, and the layer was put at the interface by hand. The potentials have no explicit long-range electrostatics. PET-MAD's energies favour large dipoles more than r²SCAN's do, so it probably exaggerates differences between layers. The slab's free faces can set its gap. The melt's height is fixed by an assumed volume for each oxide, which the added thickness mostly repeats.", "note": "This is one small glass. Its step scatters from glass to glass by 0.6 to 1.2 V, depending on the layer, so only the mean of many is a prediction. A state's shares are as the DFT code divides it among the atoms, and another division would give other shares.", "zero_of_the_shifts": "The blank only adds HfO₂ to HfO₂, which should shift nothing, yet its vacuum step lies 0.41 ± 0.05 V from that of the stack with no layer, for an unknown cause. So the zero of these shifts is unsure by about that much, and those from the blank were mostly more negative than the measured ones.", "threshold_shift_of_all_cells_V": {"mean": -1.613, "standard_error": 0.081, "cells": 126, "mean_from_the_stack_with_no_layer": -1.198}, "r2SCAN": {"vacuum_step_hafnia_less_silica_eV": 0.368, "slab_gap_eV": 3.727, "highest_filled_state_shares": {"Si": 0.0, "O": 0.92, "Hf": 0.01, "Na": 0.01, "La": 0.06}, "lowest_empty_state_shares": {"Si": 0.25, "O": 0.68, "Hf": 0.0, "Na": 0.05, "La": 0.01}, "threshold_shift_V": -1.683, "largest_force_left_eV_per_angstrom": 0.091, "dopants": {"La": {"effective_coordination_number": 5.61, "oxygen_bond_angstrom": 2.421, "share_of_its_oxygens_on_Si": 0.35, "share_of_its_oxygens_on_Hf": 0.65}, "Na": {"effective_coordination_number": 4.13, "oxygen_bond_angstrom": 2.386, "share_of_its_oxygens_on_Si": 0.65, "share_of_its_oxygens_on_Hf": 0.35}}, "Si_O_Si_bridges": 41, "oxygens_on_one_Si": 14, "O_O_bonds": 0}, "structure_from_the_learned_potentials": {"cell_angstrom": [10.5, 10.5, 30.0], "elements": "Si Si Si Si O Si O O O O O O O O Si O Si O O O O Si Si O Si O Si Si O Si O Si O O Si O O Si Si O Si O O O Si O Si O O O O O O O O Si O O O Si O O O O O O Si O O O Si O O O O Hf Hf Hf O O Hf O Hf O Hf O O Hf O O Hf Hf O O Hf Hf O O Hf Hf O O O O Hf O O Hf O Hf O O Hf O O O O O O O Hf O O O O Hf Hf O O O O O Hf Hf O O O O O O O O Hf Hf O O O O O Na Na O Na Na La O La Na O O Na La O La La O O La", "tags": "101101010100101010011001100100000010100100011100110111110010110101011110122222222111122111122121111111221112212121212212111211212211122212122222111111111111111111111111", "positions_angstrom": [[3.324, 9.365, 14.666], [0.029, 0.477, 6.279], [1.536, 4.031, 13.944], [1.413, 1.061, 9.954], [0.359, 4.674, 5.64], [7.07, 2.772, 11.077], [9.82, 3.483, 7.662], [7.013, 3.712, 12.365], [0.684, 6.24, 7.85], [9.898, 1.004, 12.027], [0.181, 1.954, 5.628], [3.672, 9.9, 7.931], [10.139, 7.5, 10.192], [10.15, 7.222, 5.651], [4.61, 3.845, 9.571], [7.643, 7.976, 5.729], [10.298, 6.151, 9.273], [6.54, 6.491, 7.527], [8.519, 3.264, 5.359], [5.076, 10.426, 10.29], [3.318, 9.425, 12.982], [5.299, 6.483, 8.539], [2.772, 0.63, 7.33], [0.051, 4.42, 14.393], [8.677, 0.23, 11.389], [7.267, 3.893, 7.581], [9.726, 9.904, 8.8], [1.575, 3.898, 10.727], [4.418, 3.445, 8.03], [9.18, 8.419, 6.156], [9.658, 9.838, 5.48], [4.358, 3.107, 6.46], [4.987, 6.878, 5.448], [2.139, 1.494, 8.558], [9.984, 8.051, 11.806], [1.559, 10.446, 6.488], [5.623, 9.212, 19.159], [0.732, 6.16, 6.22], [6.57, 6.749, 5.939], [5.164, 7.985, 9.104], [3.713, 6.039, 6.111], [9.44, 8.628, 7.775], [3.912, 6.239, 7.715], [5.55, 2.844, 10.414], [4.354, 9.371, 9.442], [5.178, 0.785, 17.672], [8.556, 4.02, 8.536], [9.779, 0.637, 7.724], [2.735, 7.997, 15.247], [8.779, 9.183, 12.012], [2.232, 6.563, 5.718], [0.655, 10.117, 9.551], [5.342, 5.32, 9.654], [4.859, 9.64, 15.094], [8.18, 3.23, 9.918], [2.386, 9.444, 11.642], [7.074, 5.351, 5.288], [8.817, 5.601, 8.859], [9.726, 6.93, 12.87], [9.993, 3.36, 6.051], [0.667, 5.096, 10.127], [0.828, 2.516, 10.339], [3.708, 4.437, 5.763], [2.238, 0.537, 11.256], [3.584, 1.677, 6.371], [0.963, 8.778, 12.086], [7.146, 3.866, 5.957], [3.13, 3.955, 10.235], [3.019, 8.725, 10.309], [7.344, 1.194, 11.552], [4.205, 9.151, 19.973], [5.812, 2.971, 5.726], [2.761, 5.711, 19.162], [0.806, 6.566, 24.659], [7.81, 6.566, 24.652], [4.309, 10.447, 23.181], [6.058, 2.611, 24.282], [7.809, 10.449, 23.183], [6.058, 4.082, 22.889], [9.561, 6.61, 22.696], [9.558, 2.611, 24.288], [8.177, 7.796, 20.31], [5.647, 9.254, 16.93], [7.508, 1.175, 15.552], [8.861, 0.337, 16.827], [6.06, 6.61, 22.696], [9.559, 4.082, 22.898], [6.307, 2.223, 16.629], [9.793, 9.874, 18.489], [4.552, 5.391, 21.088], [6.448, 5.662, 16.836], [7.809, 5.197, 23.179], [7.805, 3.759, 24.709], [4.633, 3.975, 17.498], [0.809, 5.199, 23.184], [1.305, 4.146, 19.357], [7.504, 9.205, 16.708], [9.89, 4.952, 19.046], [2.101, 1.213, 20.268], [6.348, 0.786, 19.649], [1.999, 2.559, 14.41], [7.662, 1.265, 18.288], [2.555, 1.362, 22.699], [2.558, 9.335, 22.898], [9.56, 9.448, 20.348], [10.068, 9.652, 15.621], [0.732, 10.387, 21.064], [0.807, 10.449, 23.184], [6.06, 1.359, 22.699], [6.271, 6.793, 20.622], [2.555, 6.613, 22.701], [7.875, 0.079, 20.877], [4.309, 5.198, 23.18], [5.969, 2.658, 19.977], [4.31, 6.564, 24.654], [7.404, 3.84, 16.965], [9.558, 9.333, 22.893], [4.309, 3.756, 24.707], [2.856, 8.608, 19.25], [6.059, 9.331, 22.892], [4.749, 4.121, 19.509], [3.07, 3.012, 19.795], [8.192, 6.246, 16.285], [0.808, 1.316, 24.659], [0.941, 5.412, 21.078], [9.531, 6.226, 20.525], [2.558, 2.611, 24.284], [0.419, 7.778, 20.272], [7.807, 9.008, 24.709], [0.805, 9.009, 24.71], [1.55, 3.893, 17.397], [4.41, 7.896, 20.986], [2.402, 6.995, 20.596], [2.557, 7.861, 24.286], [4.309, 9.006, 24.708], [0.809, 3.759, 24.712], [2.344, 0.003, 15.319], [7.809, 1.316, 24.658], [4.127, 0.103, 20.728], [4.308, 1.314, 24.653], [2.559, 4.084, 22.895], [9.558, 1.362, 22.702], [6.059, 7.86, 24.282], [9.558, 7.86, 24.282], [4.904, 2.449, 15.21], [0.576, 2.482, 20.134], [5.504, 5.389, 15.103], [5.129, 7.353, 17.021], [7.755, 5.371, 21.099], [5.485, 10.494, 12.455], [8.581, 8.001, 15.002], [2.153, 0.634, 18.416], [8.936, 2.61, 20.835], [8.84, 4.905, 12.971], [1.191, 8.939, 17.211], [8.569, 10.292, 9.807], [9.736, 4.502, 16.627], [0.959, 6.879, 14.314], [6.092, 5.744, 18.974], [10.128, 1.814, 16.25], [2.103, 8.087, 8.249], [2.908, 2.038, 16.694], [0.91, 6.73, 16.803], [4.858, 4.006, 13.643], [0.298, 0.914, 14.212], [1.634, 4.079, 12.306], [2.691, 5.056, 14.434], [3.072, 5.953, 16.606]]}, "structure_after_r2SCAN": {"cell_angstrom": [10.5, 10.5, 30.0], "elements": "Si Si Si Si O Si O O O O O O O O Si O Si O O O O Si Si O Si O Si Si O Si O Si O O Si O O Si Si O Si O O O Si O Si O O O O O O O O Si O O O Si O O O O O O Si O O O Si O O O O Hf Hf Hf O O Hf O Hf O Hf O O Hf O O Hf Hf O O Hf Hf O O Hf Hf O O O O Hf O O Hf O Hf O O Hf O O O O O O O Hf O O O O Hf Hf O O O O O Hf Hf O O O O O O O O Hf Hf O O O O O Na Na O Na Na La O La Na O O Na La O La La O O La", "tags": "101101010100101010011001100100000010100100011100110111110010110101011110122222222111122111122121111111221112212121212212111211212211122212122222111111111111111111111111", "positions_angstrom": [[3.5, 9.183, 14.489], [0.029, 0.477, 6.279], [1.672, 3.866, 13.808], [1.377, 1.07, 9.96], [0.359, 4.674, 5.64], [7.125, 2.741, 11.051], [9.82, 3.483, 7.662], [7.074, 3.689, 12.32], [0.684, 6.24, 7.85], [10.008, 0.943, 11.795], [0.181, 1.954, 5.628], [3.672, 9.9, 7.931], [10.15, 7.529, 10.149], [10.15, 7.222, 5.651], [4.649, 3.844, 9.56], [7.643, 7.976, 5.729], [10.297, 6.156, 9.275], [6.54, 6.491, 7.527], [8.519, 3.264, 5.359], [5.06, 10.387, 10.339], [3.414, 9.305, 12.823], [5.299, 6.483, 8.539], [2.772, 0.63, 7.33], [0.16, 4.182, 14.197], [8.703, 0.188, 11.336], [7.267, 3.893, 7.581], [9.726, 9.904, 8.8], [1.612, 3.91, 10.643], [4.418, 3.445, 8.03], [9.18, 8.419, 6.156], [9.658, 9.838, 5.48], [4.358, 3.107, 6.46], [4.987, 6.878, 5.448], [2.139, 1.494, 8.558], [10.022, 8.036, 11.775], [1.559, 10.446, 6.488], [5.95, 8.884, 18.859], [0.732, 6.16, 6.22], [6.57, 6.749, 5.939], [5.185, 7.985, 9.094], [3.713, 6.039, 6.111], [9.44, 8.628, 7.775], [3.912, 6.239, 7.715], [5.582, 2.835, 10.404], [4.36, 9.36, 9.434], [5.436, 0.498, 17.424], [8.556, 4.02, 8.536], [9.779, 0.637, 7.724], [2.924, 7.808, 15.06], [8.814, 9.163, 12.006], [2.232, 6.563, 5.718], [0.659, 10.114, 9.518], [5.38, 5.315, 9.641], [5.064, 9.424, 14.825], [8.21, 3.181, 9.88], [2.417, 9.417, 11.557], [7.074, 5.351, 5.288], [8.817, 5.601, 8.859], [9.793, 6.877, 12.797], [9.993, 3.36, 6.051], [0.693, 5.128, 10.115], [0.828, 2.556, 10.262], [3.708, 4.437, 5.763], [2.25, 0.523, 11.223], [3.584, 1.677, 6.371], [0.99, 8.785, 12.035], [7.146, 3.866, 5.957], [3.151, 3.976, 10.129], [2.994, 8.699, 10.21], [7.391, 1.169, 11.53], [4.521, 8.794, 19.644], [5.812, 2.971, 5.726], [3.093, 5.344, 18.888], [1.125, 6.199, 24.329], [8.129, 6.199, 24.322], [4.628, 10.08, 22.852], [6.377, 2.245, 23.952], [8.128, 10.082, 22.853], [6.378, 3.715, 22.559], [9.88, 6.244, 22.366], [9.877, 2.244, 23.959], [8.479, 7.46, 19.992], [5.897, 9.003, 16.651], [7.741, 0.922, 15.278], [9.079, 0.11, 16.587], [6.379, 6.243, 22.366], [9.878, 3.715, 22.568], [6.524, 1.968, 16.352], [10.013, 9.621, 18.226], [4.867, 5.04, 20.774], [6.682, 5.404, 16.471], [8.128, 4.83, 22.849], [8.124, 3.392, 24.379], [4.918, 3.618, 17.165], [1.128, 4.832, 22.855], [1.601, 3.808, 19.089], [7.748, 8.957, 16.441], [10.167, 4.58, 18.797], [2.408, 0.881, 20.0], [6.612, 0.482, 19.387], [2.218, 2.394, 14.182], [7.903, 1.041, 18.033], [2.874, 0.996, 22.369], [2.877, 8.968, 22.568], [9.842, 9.115, 20.066], [10.289, 9.475, 15.343], [1.051, 10.025, 20.745], [1.126, 10.082, 22.855], [6.38, 0.992, 22.369], [6.585, 6.451, 20.299], [2.874, 6.246, 22.371], [8.173, -0.255, 20.572], [4.628, 4.831, 22.85], [6.205, 2.345, 19.708], [4.629, 6.197, 24.325], [7.629, 3.587, 16.664], [9.877, 8.967, 22.563], [4.628, 3.39, 24.377], [3.202, 8.225, 18.884], [6.378, 8.964, 22.562], [5.032, 3.809, 19.178], [3.366, 2.645, 19.399], [8.384, 5.946, 15.768], [1.127, 0.95, 24.33], [1.258, 5.093, 20.762], [9.84, 5.906, 20.228], [2.878, 2.244, 23.955], [0.726, 7.454, 19.931], [8.126, 8.641, 24.38], [1.124, 8.642, 24.38], [1.791, 3.62, 17.126], [4.71, 7.561, 20.684], [2.714, 6.662, 20.285], [2.876, 7.494, 23.956], [4.628, 8.639, 24.379], [1.128, 3.392, 24.382], [2.544, -0.177, 15.151], [8.128, 0.949, 24.328], [4.419, -0.254, 20.402], [4.627, 0.948, 24.324], [2.878, 3.717, 22.566], [9.877, 0.995, 22.372], [6.378, 7.493, 23.952], [9.877, 7.493, 23.952], [5.129, 2.081, 14.898], [0.894, 2.163, 19.91], [5.646, 5.116, 14.82], [5.412, 7.1, 16.704], [8.059, 5.036, 20.766], [5.604, 10.398, 12.573], [8.753, 7.876, 14.729], [2.406, 0.273, 18.161], [9.224, 2.255, 20.463], [8.654, 4.995, 13.319], [1.397, 8.715, 16.989], [8.526, 10.215, 9.771], [9.955, 4.232, 16.433], [1.08, 6.693, 14.197], [6.352, 5.445, 18.629], [10.326, 1.616, 16.036], [2.051, 8.134, 8.225], [3.165, 1.783, 16.516], [1.126, 6.481, 16.628], [4.86, 3.71, 13.424], [0.487, 0.765, 14.016], [1.809, 4.035, 12.196], [2.793, 4.909, 14.316], [3.306, 5.767, 16.425]]}, "run_times": ["melt and quench of 2 cells with the learned potential PET-MAD, 64 runs (168 atoms): 3,001 to 10,819 s each on 4 vCPUs (AMD EPYC, Intel Xeon).", "r²SCAN relaxation, 126 runs (168 atoms): 140 to 1,086 s each on 16 vCPUs (AMD EPYC, Intel Xeon).", "HSE06 single point, 4 runs (168 atoms): 629 to 934 s each on 16 vCPUs (AMD EPYC, Intel Xeon)."]}